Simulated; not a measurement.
{"formula": "Mg2MnSe3", "space_group": "Imm2", "property": "lattice thermal conductivity", "of": {"temperature_K": 300}, "method": {"name": "the phonons' Boltzmann equation with three-phonon, four-phonon and isotope scattering but none by spins, and wave-like tunnelling between branches, on forces from r²SCAN+rVV10", "program": "The DFT code, phono3py 4.13 and FourPhonon 1.3, with our own scripts for the force constants", "known_error": "In our test of r²SCAN near 300 K on 44 crystals that are bonded in three dimensions, it lay typically 13% above single crystals' measured values and 50% above polycrystals', and one in ten was off by a factor of 2. None of those was a metal or a magnet, or held hydrogen."}, "notes": ["The conductivity is a mean over directions, for the perfect lattice as it is at 0 K, whether or not that survives to this temperature.", "The force constants were fitted to the forces in 118 randomly displaced supercells, with Born charges found by perturbation theory with PBEsol+U, on the crystal as relaxed in that, with a U of 3.9 eV on Mn.", "The strongest bonds set the cubic forces' share, which says little of a loosely held atom.", "The carriers' medians are weighted by the heat that each mode carries, and that of the free path needn't be the product of the other two. These medians follow whichever modes still carry the heat, so more scattering can raise them.", "Branches are counted from the lowest at each wavevector.", "The phonons' mesh has 2,210 wavevectors, and a listed mode's share of the heat is that of all its equivalent wavevectors together. The modes nearest Γ also stand for the longer waves that the mesh misses, so their shares, and those of the lowest frequencies, depend on the mesh. The four-phonon rates are sampled at random, so the lifetime and share of a mode that is scattered mostly that way can be far off.", "Tunnelling between branches is in the conductivity, and is left out of the shares of the heat and of the medians.", "The grains' walls are taken to scatter every phonon. The values by axis within one grain include tunnelling.", "The crystal is taken as perfectly ordered, and any mixing of its elements on one kind of site, as in a solid solution, would usually lower the conductivity, and greatly if their masses differ widely.", "An element's sites are numbered in the order in which the structure lists them.", "The heat capacity and the diffusivity too are the vibrations' alone.", "Wavevectors q are in the reciprocal axes of the conventional cell. After ≡ comes the shortest equivalent one.", "The remaining notes are on the crystal's structure and ground state.", "Without a U, the gap in r²SCAN+rVV10 of a compound with moments on an open d shell can be several times too narrow.", "r²SCAN+rVV10 can choose the wrong magnetic order, or give one to a crystal that really has none."], "values": {"conductivity_W_per_m_K": 14, "conductivity_by_axis_W_per_m_K": {"a": 15, "b": 14, "c": 14}, "isotopically_pure_conductivity_W_per_m_K": 15, "conductivity_in_100_nm_grains_W_per_m_K": 6.5, "conductivity_by_axis_within_one_100_nm_grain_W_per_m_K": {"a": 7.3, "b": 6.0, "c": 6.2}, "frequency_below_which_heat_is_carried_in_100_nm_grains_cm-1": {"50%": 59, "90%": 111}, "percent_of_heat_by_the_lowest_three_branches_in_100_nm_grains": 58, "lattice_thermal_diffusivity_mm2_per_s": 9.5, "isochoric_heat_capacity_MJ_per_m3_K": 1.5, "heat_carriers": {"median_free_path_nm": 150, "median_speed_km_per_s": 2.3, "median_lifetime_ps": 61, "percent_of_heat_capacity_that_carries_half_the_heat": 1.2}, "frequency_below_which_heat_is_carried_cm-1": {"50%": 40, "90%": 92}, "percent_of_heat_by_frequency_cm-1": {"0 to 20": 11, "20 to 40": 39, "40 to 60": 24, "60 to 80": 12, "80 to 100": 8, "100 to 120": 4, "over 120": 3}, "percent_of_heat_by_branch": {"1": 23, "2": 29, "3": 26, "4": 5, "5": 5, "6": 4, "7 to 18": 8}, "modes_that_carry_the_most_heat": [{"branch": 3, "at": "q = (1/17, 1/5, 1/13)", "equivalent_wavevectors": 8, "frequency_cm-1": 37, "speed_km_per_s": 4.4, "lifetime_ps": 170, "percent_of_heat": 3.2}, {"branch": 3, "at": "q = (0, 1/5, 1/13)", "equivalent_wavevectors": 4, "frequency_cm-1": 34, "speed_km_per_s": 4.8, "lifetime_ps": 200, "percent_of_heat": 2.6}, {"branch": 3, "at": "q = (1/17, 0, 1/13)", "equivalent_wavevectors": 4, "frequency_cm-1": 32, "speed_km_per_s": 4.8, "lifetime_ps": 200, "percent_of_heat": 2.5}, {"branch": 3, "at": "q = (0, 1/5, 0)", "equivalent_wavevectors": 2, "frequency_cm-1": 24, "speed_km_per_s": 4.5, "lifetime_ps": 320, "percent_of_heat": 2.4}, {"branch": 3, "at": "q = (1/17, 1/5, 0)", "equivalent_wavevectors": 4, "frequency_cm-1": 30, "speed_km_per_s": 4.1, "lifetime_ps": 180, "percent_of_heat": 1.7}, {"branch": 3, "at": "q = (1/17, 0, 0)", "equivalent_wavevectors": 2, "frequency_cm-1": 22, "speed_km_per_s": 4.5, "lifetime_ps": 270, "percent_of_heat": 1.7}, {"branch": 3, "at": "q = (0, 0, 1/13)", "equivalent_wavevectors": 2, "frequency_cm-1": 18, "speed_km_per_s": 4.2, "lifetime_ps": 340, "percent_of_heat": 1.7}, {"branch": 2, "at": "q = (1/17, 1/5, 1/13)", "equivalent_wavevectors": 8, "frequency_cm-1": 23, "speed_km_per_s": 2.7, "lifetime_ps": 180, "percent_of_heat": 1.3}], "heat_capacity_weighted_anharmonic_linewidth_percent_of_frequency": 0.98, "cubic_forces_at_classical_thermal_displacements_percent_of_harmonic": 22, "four_phonon_percent_of_heat_carrying_phonons_scattering": 18, "tunnelling_percent_of_conductivity": 1}, "structure": {"cell": {"a": 4.164, "b": 12.519, "c": 5.9}, "sites": [["Mg", "4d", 0, 0.3338, 0], ["Mn", "2a", 0, 0, -0.0005], ["Se", "2b", 0, 0.5, 0.2555], ["Se", "4d", 0, 0.1653, 0.2475]], "relaxed_in": "r²SCAN+rVV10", "starting_structure": "a calculated one from the Alexandria database"}, "ground_state": {"method": "r²SCAN+rVV10", "program": "dft", "energy_above_hull_meV_per_atom": 32, "magnetic_order": "antiferromagnetic"}, "notes_on_the_results": {"notes": ["The forces are those of the antiferromagnetic state that was calculated, at 0 K. Its spins then have less symmetry than the crystal, so the fit averages the force constants over their domains, and misses the harmonic forces by 0.8%. Heat that the spins carry is left out, and so is their scattering of phonons. That scattering would lower the lattice's part, above all where the spins are disordered. In our test at 300 K, MnF₂, MnO and MnTe, and NiO and Fe₂O₃ with a U, came out at 0.7 to 1.4 times their measured conductivities, but Cr₂O₃ at 3.4 times.", "The conductivity would be 24% higher without four-phonon scattering, and 1% lower in the relaxation-time approximation.", "Our own correction for the longest sound waves, which phono3py's mesh samples poorly, gives 10% of the conductivity.", "By the fitted force constants, the lowest optical mode at Γ is 65 cm⁻¹, moving the atoms mostly along a, with 63% of its kinetic energy on Se (33% on Se1 and 30% on Se2) and 28% on Mn; and the lowest mode of the waves that double the cell, at the zone-boundary point q = (0, 0, 1) ≡ (0, 1, 0), is 39 cm⁻¹, moving the atoms mostly along a, with 62% of its kinetic energy on Se (45% on Se1 and 18% on Se2) and 33% on Mn. Under 40 cm⁻¹ the fit can be off by tens of cm⁻¹, and can hide a weak instability. A mode can be low because its atoms are heavy, so these shares needn't show which atom is held most loosely.", "A separate calculation of its harmonic spectrum, by frozen waves, found no imaginary mode at its own wavevectors."]}, "run_times": {"this_property": ["Drawing of randomly displaced supercells: 1 s on 4 vCPUs (AMD EPYC).", "r²SCAN+rVV10 single point, 122 runs (spin-polarised): from 11 s (36 atoms, 6 k-points) to 59 s (60 atoms, 12 k-points) on 16 vCPUs, summing to 61 min.", "PBEsol+U single point (12 atoms, 36 k-points, spin-polarised): 17 s on 4 vCPUs (AMD EPYC).", "PBEsol+U single point (12 atoms, 135 k-points, spin-polarised): 9 s on 16 vCPUs (AMD EPYC).", "PBEsol+U relaxation (12 atoms, 36 k-points, spin-polarised, 4 steps): 10 s on 16 vCPUs (AMD EPYC).", "PBEsol+U single point with band energies, 4 runs (12 atoms, 135 k-points, spin-polarised): from 15 s (bands at 15 k-points) to 26 s (bands at 87 k-points) on 16 vCPUs (AMD EPYC), summing to 78 s.", "PBEsol+U DFPT permittivity and Born charges with their ground state (12 atoms, 50 k-points, further k-points of its own for the field's response, spin-polarised): 63 s on 16 vCPUs (AMD EPYC).", "phono3py and FourPhonon, phonon Boltzmann transport with three-phonon scattering and randomly sampled four-phonon processes, after a fit of force constants to given forces (6 atoms, 2,210 three-phonon q-points): 12 min on 16 vCPUs (AMD EPYC).", "Together these used 20 vCPU-hours."]}}